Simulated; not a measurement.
{"formula": "MnGa2Cl8", "space_group": "Pc", "property": "orbital make-up of the electronic states", "method": {"name": "r²SCAN+U+rVV10 (U = 1.7 eV on Mn), with Löwdin's projections of the states", "program": "our DFT code", "known_error": "In our tests on eleven compounds of Cr to Ni, VASP's U, which acts on other orbitals than our DFT code's, gave the d states 1 to 9 points more of the valence edge, in one made the lowest empty state another band's, and moved the d states' centre up by up to 0.4 eV and the anion's p down by up to 0.6 in the five where those were compared, while another choice of orbitals often changes a share by 10 to 60% of itself."}, "notes": ["Our DFT code projects the states on free atoms' orbitals, made orthogonal by Löwdin's method, and our own script averages over energy, so counts and shares are approximate.", "A shell's centre is the mean energy of the middle 80% of its filled states, over all its element's atoms, and its marks are the means around their 10% and 90% points. Its count includes its share of the bonds, so a formally empty shell has one too.", "Energies are from the valence-band top, and states are counted down to −12 eV, or −17 for Ga 4s, Ga 4p and Cl 3p. A shell may have gaps between its marks, so its centre is a mean and needn't be a level. Weight in a distant band can pull a mark far out, and the centre too.", "The U lowers the filled states of the shell that it acts on and raises the empty ones, so these figures depend on its size.", "The shares of the highest filled and the lowest empty state are means over any states that are degenerate with them. Those within 0.3 eV can differ, since a flatter band nearby can outweigh that state.", "The rest of the states lies in shells that aren't named, such as most elements' outer s, or in no orbital, as between the atoms. Most metals' empty p shells aren't projected on, so their neighbours' counts and shares take in part of that weight.", "The remaining notes are on the crystal's structure and ground state.", "In our tests on five chlorides and bromides, the gap in r²SCAN with a U was up to 1.5 eV too narrow.", "r²SCAN+U+rVV10 can choose the wrong magnetic order, or give one to a crystal that really has none."], "caution": "The crystal's structure or ground state is in some doubt; see the notes after the results.", "values": {"filled_shells": {"Mn 3d": {"electrons_per_atom": 5.2, "centre_eV": -2.66, "lower_mark_eV": -3.9, "upper_mark_eV": -0.5}, "Ga 4s": {"electrons_per_atom": 0.9, "centre_eV": -8.1, "lower_mark_eV": -15.1, "upper_mark_eV": -5.2}, "Ga 4p": {"electrons_per_atom": 1.5, "centre_eV": null, "lower_mark_eV": null, "upper_mark_eV": -2.1}, "Cl 3p": {"electrons_per_atom": 5.4, "centre_eV": -1.98, "lower_mark_eV": -4.2, "upper_mark_eV": -0.6}}, "shares_within_0.3_eV_of_the_valence_band_top_percent": {"Cl 3p": 69, "Mn 3d": 29, "the rest": 1}, "shares_within_0.3_eV_of_the_conduction_band_bottom_percent": {"Mn 3d": 56, "Ga 4s": 20, "Cl 3p": 13, "Ga 4p": 1, "the rest": 10}, "shares_of_the_highest_filled_state_percent": {"Cl 3p": 70, "Mn 3d": 29, "the rest": 1}, "shares_of_the_lowest_empty_state_percent": {"Ga 4s": 38, "Cl 3p": 23, "Mn 3d": 13, "Ga 4p": 2, "the rest": 25}, "other_spins_edge_below_the_valence_band_top_eV": 0.36, "other_spins_edge_above_the_conduction_band_bottom_eV": 0.0, "top_and_bottom_have_opposite_spins": false}, "structure": {"cell": {"a": 6.975, "b": 6.385, "c": 12.627, "beta": 92.87}, "sites": [["Mn", "2a", 0, 0.2492, 0], ["Ga", "2a", 0.1618, 0.0712, 0.2382], ["Ga", "2a", 0.5633, 0.4327, 0.0415], ["Cl", "2a", 0.0539, 0.3871, 0.1921], ["Cl", "2a", 0.1664, 0.0707, 0.577], ["Cl", "2a", 0.2967, 0.4327, 0.9383], ["Cl", "2a", 0.4299, 0.0724, 0.3241], ["Cl", "2a", 0.5391, 0.4073, 0.6871], ["Cl", "2a", 0.6729, 0.1084, 0.0588], ["Cl", "2a", 0.7957, 0.4332, 0.4475], ["Cl", "2a", 0.9282, 0.0874, 0.8188]], "relaxed_in": "r²SCAN+U+rVV10 (U = 1.7 eV on Mn)", "starting_structure": "a calculated one from the Materials Cloud three-dimensional crystals database, as copied in the data set Massive Atomic Diversity"}, "ground_state": {"method": "r²SCAN+U+rVV10", "program": "our DFT code", "energy_above_hull_meV_per_atom": 0, "magnetic_order": "ferromagnetic", "kind_of_order_is_decided_in_this_method": false}, "notes_on_the_results": {"notes": ["Part of Ga 4p lies far down, among the s bands, which pull its lower mark down to −15.1 eV, and can pull its centre too, which comes out at −7.41 eV, so neither is given as a value.", "The remaining notes are on the crystal's structure and ground state.", "The magnetic order is undecided, since the lowest states are too close to rank with confidence."]}, "run_times": {"this_property": ["Our DFT code, r²SCAN+U+rVV10 single point with density of states (22 atoms, 48 k-points, 360-point k-mesh for the density of states, spin-polarised): 4.8 min on 16 vCPUs (AMD EPYC)."]}}